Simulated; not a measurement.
{"material": "amorphous SiO₂/largely crystalline HfO₂ with an oxide layer of 75% Ti and 25% Mo", "family": "dipole layers between amorphous silica and largely crystalline hafnia", "design": {"dopant": "Ti", "codopant": "Mo", "share": 25}, "added_cations_1e14_per_cm2": {"Mo": 1.81, "Ti": 5.44}, "method": "Learned potentials made this structure. NEP89 quenched the two films, and PET-MAD relaxed them, and then, with every mass set to 25 u, melted the middle of the stack at 5000 K, held it at 3200 K for 4.5 ps, cooled it to 1400 K in 9 ps and then to 100 K, and relaxed it. r²SCAN at 500 eV (PAW, Γ point, dipole correction) then relaxed it for up to 12 steps, towards 0.12 eV/Å. Atoms tagged 0 stayed where the potentials put them, and those tagged 2 moved as one body. The undoped stacks' and crystalline oxides' values were calculated beforehand in the DFT code, with the same PAW files. A threshold shift is the vacuum step of a blank, which is the same stack with a layer of HfO₂, less this stack's.", "check_against_measurements": "This method missed its check: for six elements, differences between mean shifts were 0.32 V off, where 0.25 was allowed and predicting no change gives 0.44. That supports a large change's direction, and not its size. The other quantities are unchecked. No measured shift was compared for Mo. Measured with Ti alone, in other stacks: about +0.25 V for 1 nm of its oxide (Maeng et al., Applied Physics Letters 96, 082905, 2010).", "limits": "There is no silicon channel, gate metal or fixed charge, and the layer was put at the interface by hand. The potentials have no explicit long-range electrostatics. PET-MAD's energies favour large dipoles more than r²SCAN's do, so it probably exaggerates differences between layers. The slab's free faces can set its gap. The melt's height is fixed by an assumed volume for each oxide, which the added thickness mostly repeats.", "note": "This is one small glass. Its step scatters from glass to glass by 0.6 to 1.2 V, depending on the layer, so only the mean of many is a prediction. A state's shares are as the DFT code divides it among the atoms, and another division would give other shares.", "zero_of_the_shifts": "The blank only adds HfO₂ to HfO₂, which should shift nothing, yet its vacuum step lies 0.26 ± 0.05 V from that of the stack with no layer, for an unknown cause. So the zero of these shifts is unsure by about that much, and those from the blank were mostly more negative than the measured ones. This layer's mean shift is negative from the blank and positive from the stack with no layer, so the calculation doesn't show which way it moves a threshold.", "threshold_shift_of_all_cells_V": {"mean": -0.128, "standard_error": 0.061, "cells": 125, "mean_from_the_stack_with_no_layer": 0.131}, "r2SCAN": {"vacuum_step_hafnia_less_silica_eV": -2.096, "slab_gap_eV": 2.231, "highest_filled_state_shares": {"O": 0.95, "Si": 0.05, "Hf": 0.0, "Mo": 0.0, "Ti": 0.0}, "lowest_empty_state_shares": {"O": 0.38, "Si": 0.0, "Hf": 0.03, "Mo": 0.48, "Ti": 0.1}, "threshold_shift_V": 1.212, "largest_force_left_eV_per_angstrom": 0.116, "dopants": {"Mo": {"effective_coordination_number": 3.93, "oxygen_bond_angstrom": 1.764, "share_of_its_oxygens_on_Si": 0.25, "share_of_its_oxygens_on_Hf": 0.38}, "Ti": {"effective_coordination_number": 4.01, "oxygen_bond_angstrom": 1.857, "share_of_its_oxygens_on_Si": 0.05, "share_of_its_oxygens_on_Hf": 0.62}}, "Si_O_Si_bridges": 47, "oxygens_on_one_Si": 3, "O_O_bonds": 0}, "structure_from_the_learned_potentials": {"cell_angstrom": [10.5, 10.5, 29.0], "elements": "O Si O O O O Si O O O Si O O Si O O Si Si Si O O Si O O O Si Si O Si O O O Si O O Si Si O O Si O Si O Si O O O O Si Si O O Si O O Si O O Si O O O O O O O Si O O O Si O O O Hf O O O O O Hf O O Hf O O Hf O O O Hf O O O Hf O O O Hf O Hf O O O O O O O O O O O Hf O O Hf Hf Hf O O Hf O O Hf Hf Hf Hf Hf Hf Hf O O O Hf Hf Hf O O O O O O Hf O O Mo Ti O O O O Ti O Ti Ti O Ti O O O O O Ti O Mo O O O O O", "tags": "01001000101100110111010010110011010010011000100000010010000101110110111111221222111211221221211221211122211212222211212222212122211111112111121211111111111111111111111111", "positions_angstrom": [[7.891, 5.193, 6.187], [9.33, 1.793, 10.235], [6.822, 0.282, 7.917], [1.609, 0.13, 7.868], [1.79, 1.504, 10.158], [0.536, 1.276, 5.746], [8.693, 3.921, 6.851], [8.406, 7.182, 7.889], [2.649, 9.227, 11.802], [0.491, 7.145, 7.781], [8.999, 4.625, 9.958], [7.813, 1.798, 9.723], [2.058, 3.404, 5.237], [9.74, 7.282, 8.827], [9.782, 6.057, 9.941], [6.941, 8.764, 9.752], [4.563, 2.6, 8.126], [1.46, 9.557, 12.811], [3.483, 4.799, 11.394], [7.512, 4.739, 10.535], [5.439, 8.671, 7.62], [9.462, 9.355, 11.217], [3.94, 5.146, 5.099], [1.858, 6.798, 5.508], [3.029, 5.599, 10.063], [4.308, 0.776, 5.797], [6.169, 5.6, 10.655], [0.137, 8.862, 12.186], [6.03, 9.64, 8.771], [7.02, 7.79, 5.714], [5.342, 9.116, 11.897], [3.855, 0.766, 11.575], [7.302, 1.797, 8.183], [9.708, 8.666, 9.745], [4.41, 7.724, 5.353], [0.564, 7.515, 6.185], [6.678, 8.437, 11.32], [9.622, 7.086, 5.557], [4.414, 2.258, 5.048], [3.195, 1.986, 10.829], [9.515, 0.557, 11.311], [1.221, 1.483, 8.67], [6.127, 2.892, 8.224], [3.434, 6.524, 5.835], [5.096, 4.707, 11.472], [3.928, 3.719, 7.171], [5.436, 10.142, 5.44], [4.317, 1.161, 7.389], [8.194, 6.815, 6.308], [3.628, 3.622, 5.582], [8.135, 2.38, 6.899], [0.411, 6.78, 15.882], [0.884, 2.815, 6.166], [3.536, 6.479, 7.444], [10.124, 1.414, 8.889], [1.424, 10.497, 6.246], [8.848, 4.271, 8.412], [2.868, 0.084, 5.509], [5.616, 8.594, 6.004], [9.7, 3.326, 10.716], [0.703, 9.109, 5.927], [6.594, 6.857, 11.574], [2.862, 3.323, 11.712], [4.852, 10.307, 9.637], [10.112, 3.799, 6.078], [3.988, 2.664, 9.597], [3.915, 6.681, 9.089], [1.507, 2.741, 7.683], [5.456, 6.076, 9.271], [8.067, 8.978, 11.966], [4.058, 9.613, 10.957], [3.805, 8.092, 9.873], [5.809, 0.548, 14.47], [3.08, 8.488, 19.737], [10.185, 0.59, 22.422], [8.437, 9.974, 22.135], [10.266, 3.349, 19.972], [6.685, 9.652, 23.947], [8.436, 7.25, 21.943], [8.432, 2.0, 21.936], [6.463, 4.686, 18.214], [3.247, 6.074, 20.367], [5.584, 8.36, 15.248], [4.934, 8.504, 23.524], [9.06, 6.517, 18.011], [5.22, 1.021, 18.131], [1.433, 8.506, 23.528], [1.433, 4.727, 22.138], [3.309, 1.563, 16.132], [4.934, 9.975, 22.132], [8.434, 3.251, 23.522], [6.558, 3.377, 19.836], [8.435, 4.725, 22.135], [10.003, 6.047, 20.337], [8.434, 7.48, 19.776], [3.185, 1.959, 23.891], [3.189, 7.21, 23.9], [5.386, 8.573, 17.983], [6.684, 5.839, 22.426], [3.165, 0.932, 20.286], [10.108, 10.195, 18.591], [0.513, 9.398, 16.831], [4.932, 4.726, 22.136], [6.681, 7.211, 23.895], [6.683, 1.959, 23.889], [8.489, 1.014, 18.447], [4.012, 5.792, 15.622], [4.93, 7.251, 21.94], [6.873, 0.006, 16.586], [4.932, 2.0, 21.935], [10.18, 1.958, 23.894], [1.434, 9.976, 22.135], [3.184, 0.59, 22.42], [1.431, 7.253, 21.945], [1.092, 1.117, 18.104], [8.374, 2.426, 19.825], [8.436, 8.503, 23.526], [1.56, 2.259, 16.48], [3.183, 9.652, 23.948], [1.43, 2.003, 21.938], [4.933, 3.251, 23.521], [10.186, 9.65, 23.951], [10.181, 7.208, 23.904], [10.261, 4.958, 18.694], [10.184, 5.841, 22.429], [1.484, 2.104, 19.869], [1.432, 3.253, 23.524], [6.686, 0.588, 22.42], [3.183, 5.841, 22.428], [6.734, 10.14, 18.647], [10.301, 0.77, 20.321], [8.447, 9.006, 18.411], [6.632, 0.89, 20.299], [5.348, 1.6, 16.097], [4.937, 7.546, 19.788], [4.822, 2.146, 19.759], [6.683, 4.399, 23.949], [6.812, 6.103, 19.856], [1.484, 6.212, 18.557], [0.974, 0.523, 13.373], [6.687, 6.186, 16.702], [10.183, 4.398, 23.951], [3.126, 4.896, 18.71], [3.182, 4.399, 23.951], [1.477, 3.712, 17.931], [3.462, 4.592, 14.476], [5.055, 7.398, 16.573], [8.48, 3.953, 18.253], [2.999, 7.903, 16.636], [8.681, 10.422, 14.336], [6.649, 8.645, 20.15], [6.956, 9.736, 14.989], [8.557, 2.609, 13.825], [1.642, 7.507, 19.978], [8.509, 3.214, 15.508], [8.912, 4.934, 15.433], [9.758, 1.17, 13.911], [8.17, 8.06, 15.334], [6.83, 3.052, 16.318], [4.711, 6.13, 18.288], [10.176, 2.025, 15.643], [0.101, 8.547, 19.708], [8.474, 6.61, 16.188], [4.64, 3.334, 14.54], [1.422, 8.18, 15.912], [1.982, 3.883, 15.148], [3.091, 3.42, 20.038], [1.776, 8.706, 14.215], [4.699, 3.62, 18.069], [3.106, 5.48, 12.885]]}, "structure_after_r2SCAN": {"cell_angstrom": [10.5, 10.5, 29.0], "elements": "O Si O O O O Si O O O Si O O Si O O Si Si Si O O Si O O O Si Si O Si O O O Si O O Si Si O O Si O Si O Si O O O O Si Si O O Si O O Si O O Si O O O O O O O Si O O O Si O O O Hf O O O O O Hf O O Hf O O Hf O O O Hf O O O Hf O O O Hf O Hf O O O O O O O O O O O Hf O O Hf Hf Hf O O Hf O O Hf Hf Hf Hf Hf Hf Hf O O O Hf Hf Hf O O O O O O Hf O O Mo Ti O O O O Ti O Ti Ti O Ti O O O O O Ti O Mo O O O O O", "tags": "01001000101100110111010010110011010010011000100000010010000101110110111111221222111211221221211221211122211212222211212222212122211111112111121211111111111111111111111111", "positions_angstrom": [[7.891, 5.193, 6.187], [9.335, 1.784, 10.224], [6.822, 0.282, 7.917], [1.609, 0.13, 7.868], [1.783, 1.522, 10.164], [0.536, 1.276, 5.746], [8.693, 3.921, 6.851], [8.406, 7.182, 7.889], [2.58, 9.177, 11.481], [0.491, 7.145, 7.781], [9.069, 4.616, 9.948], [7.819, 1.798, 9.727], [2.058, 3.404, 5.237], [9.74, 7.282, 8.827], [9.834, 6.053, 9.926], [6.954, 8.796, 9.77], [4.563, 2.6, 8.126], [1.551, 9.527, 12.632], [3.583, 4.752, 11.31], [7.605, 4.742, 10.561], [5.439, 8.671, 7.62], [9.441, 9.339, 11.247], [3.94, 5.146, 5.099], [1.858, 6.798, 5.508], [3.106, 5.558, 10.003], [4.308, 0.776, 5.797], [6.236, 5.557, 10.588], [0.132, 8.866, 12.209], [6.03, 9.64, 8.771], [7.02, 7.79, 5.714], [5.308, 9.08, 11.874], [3.852, 0.717, 11.575], [7.302, 1.797, 8.183], [9.676, 8.652, 9.776], [4.41, 7.724, 5.353], [0.564, 7.515, 6.185], [6.652, 8.414, 11.317], [9.622, 7.086, 5.557], [4.414, 2.258, 5.048], [3.206, 1.95, 10.837], [9.524, 0.554, 11.331], [1.221, 1.483, 8.67], [6.127, 2.892, 8.224], [3.434, 6.524, 5.835], [5.191, 4.585, 11.344], [3.928, 3.719, 7.171], [5.436, 10.142, 5.44], [4.317, 1.161, 7.389], [8.194, 6.815, 6.308], [3.628, 3.622, 5.582], [8.135, 2.38, 6.899], [0.83, 6.656, 15.645], [0.884, 2.815, 6.166], [3.536, 6.479, 7.444], [10.124, 1.375, 8.89], [1.424, 10.497, 6.246], [8.848, 4.271, 8.412], [2.868, 0.084, 5.509], [5.616, 8.594, 6.004], [9.763, 3.304, 10.686], [0.703, 9.109, 5.927], [6.573, 6.83, 11.531], [2.93, 3.309, 11.728], [4.843, 10.322, 9.603], [10.112, 3.799, 6.078], [3.985, 2.634, 9.598], [3.997, 6.641, 9.041], [1.507, 2.741, 7.683], [5.54, 6.019, 9.193], [8.036, 8.963, 12.016], [4.073, 9.576, 10.875], [3.948, 8.042, 9.818], [6.231, 0.47, 14.155], [3.546, 8.416, 19.432], [10.665, 0.513, 22.118], [8.917, 9.897, 21.831], [10.741, 3.279, 19.673], [7.165, 9.575, 23.643], [8.916, 7.173, 21.639], [8.913, 1.924, 21.632], [6.937, 4.596, 17.923], [3.721, 6.0, 20.063], [6.036, 8.234, 14.93], [5.414, 8.428, 23.22], [9.513, 6.426, 17.742], [5.671, 0.95, 17.844], [1.914, 8.429, 23.224], [1.913, 4.651, 21.834], [3.728, 1.486, 15.862], [5.414, 9.898, 21.828], [8.914, 3.175, 23.218], [7.055, 3.298, 19.538], [8.915, 4.648, 21.832], [10.479, 5.96, 20.038], [8.904, 7.403, 19.483], [3.666, 1.882, 23.587], [3.669, 7.134, 23.596], [5.832, 8.489, 17.682], [7.164, 5.762, 22.122], [3.636, 0.864, 19.981], [10.558, 10.116, 18.313], [1.002, 9.273, 16.625], [5.412, 4.65, 21.832], [7.161, 7.134, 23.591], [7.163, 1.883, 23.585], [8.95, 0.932, 18.115], [4.536, 5.625, 15.442], [5.41, 7.175, 21.636], [7.259, -0.088, 16.277], [5.412, 1.924, 21.632], [10.661, 1.881, 23.59], [1.914, 9.899, 21.831], [3.664, 0.513, 22.116], [1.911, 7.177, 21.641], [1.516, 1.051, 17.807], [8.864, 2.33, 19.511], [8.916, 8.427, 23.222], [1.964, 2.177, 16.18], [3.663, 9.575, 23.644], [1.911, 1.926, 21.634], [5.413, 3.175, 23.217], [10.666, 9.574, 23.647], [10.662, 7.132, 23.6], [10.732, 4.877, 18.395], [10.664, 5.765, 22.125], [1.961, 2.029, 19.564], [1.912, 3.177, 23.22], [7.166, 0.511, 22.116], [3.663, 5.765, 22.124], [7.189, 10.058, 18.334], [10.745, 0.709, 20.024], [8.908, 8.924, 18.122], [7.118, 0.811, 19.993], [5.765, 1.51, 15.793], [5.41, 7.466, 19.489], [5.299, 2.081, 19.46], [7.163, 4.323, 23.645], [7.277, 6.022, 19.587], [1.951, 6.152, 18.261], [1.262, 0.545, 13.146], [7.167, 6.14, 16.441], [10.664, 4.322, 23.648], [3.594, 4.819, 18.407], [3.662, 4.323, 23.647], [1.942, 3.631, 17.636], [3.885, 4.513, 14.257], [5.528, 7.285, 16.285], [8.965, 3.844, 17.921], [3.457, 7.768, 16.289], [9.089, 10.4, 14.177], [7.11, 8.57, 19.85], [7.354, 9.646, 14.668], [8.832, 2.603, 13.605], [2.112, 7.436, 19.678], [8.897, 3.189, 15.286], [9.305, 4.896, 15.129], [10.044, 1.183, 13.626], [8.649, 8.002, 15.051], [7.203, 3.001, 16.078], [5.188, 6.051, 18.003], [10.557, 2.038, 15.349], [0.559, 8.473, 19.439], [8.947, 6.562, 15.908], [5.021, 3.218, 14.21], [1.845, 8.056, 15.66], [2.408, 3.83, 14.947], [3.546, 3.354, 19.742], [2.04, 8.69, 13.982], [5.17, 3.549, 17.822], [3.352, 5.513, 12.785]]}, "run_times": ["melt and quench of 2 cells with the learned potential PET-MAD, 64 runs (170 atoms): 2,052 to 5,872 s each on 4 vCPUs (AMD EPYC, Intel Xeon).", "r²SCAN relaxation, 127 runs (170 atoms): 117 to 719 s each on 16 vCPUs (AMD EPYC, Intel Xeon).", "HSE06 single point, 4 runs (170 atoms): 478 to 1,026 s each on 16 vCPUs (AMD EPYC, Intel Xeon)."]}